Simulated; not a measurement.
{"formula": "Ti2Ni21B6", "space_group": "Fm-3m", "property": "electric field gradients and quadrupole couplings", "method": {"name": "r²SCAN", "program": "our DFT code", "known_error": "In our tests on 74 crystals, none a known magnet or with a U, 83 quadrupole couplings lay typically 10% from the measured ones, but small ones can be far off, and in four salts with nearly degenerate d orbitals Fe's Mössbauer splittings were mostly 1.6 to 3 times too large."}, "notes": ["The gradients are for atoms at rest. Vzz is the tensor's principal value of largest size. A coupling is the size of eQVzz/h, for the isotope's tabulated quadrupole moment Q (Stone, IAEA, INDC(NDS)-0833, 2021). A site's number counts its element's sites in the structure's order.", "The gradients are those of the magnetic state, whose order, uneven filling of the orbitals or slight distortion can give a site a gradient or an asymmetry that the structure's symmetry forbids. Where it makes a site's atoms differ, the largest is given. An NQR line leaves out the hyperfine field of that order, which would split it."], "caution": "Some of these results are doubtful; see the notes after them.", "values": {"sites": {"Ti": {"Vzz_1e21_V_per_m2": 0.0}, "Ni1": {"Vzz_1e21_V_per_m2": 0.0}, "Ni2": {"Vzz_1e21_V_per_m2": 4.92, "asymmetry": 0.0, "isotope": "61Ni", "quadrupole_coupling_size_MHz": 19.3, "highest_NQR_line_MHz": 9.64}, "Ni3": {"Vzz_1e21_V_per_m2": -1.42, "asymmetry": 0.74, "isotope": "61Ni", "quadrupole_coupling_size_MHz": 5.57, "highest_NQR_line_MHz": 3.03}, "B": {"Vzz_1e21_V_per_m2": 0.28, "asymmetry": 0.0, "Vzz_axis": "along ⟨100⟩", "isotope": "11B", "quadrupole_coupling_size_MHz": 0.27, "highest_NQR_line_MHz": 0.135}}}, "structure": {"cell": {"a": 10.386}, "sites": [["Ti", "8c", 0.25, 0.25, 0.25], ["Ni", "4a", 0, 0, 0], ["Ni", "32f", 0.3829, 0.3829, 0.3829], ["Ni", "48h", 0, 0.1698, 0.1698], ["B", "24e", 0.2696, 0, 0]], "relaxed_in": "r²SCAN", "starting_structure": "a calculated one from the Materials Project"}, "ground_state": {"method": "r²SCAN", "program": "our DFT code", "energy_above_hull_meV_per_atom": 0, "magnetic_order": "ferromagnetic", "kind_of_order_is_decided_in_this_method": false}, "notes_on_the_results": {"notes": ["Among the atoms of B, Vzz lies along 3 different directions.", "By Löwdin's projections, B's p orbital along the axis of Vzz holds 0.96 electrons, and the two across it 0.99 each on average. These counts move charge from anions to cations, so they compare only between sites with like neighbours, and to about 0.03 electron. In our tests an imbalance of under 0.2 electron followed the gradient poorly.", "The gradient at Ni2 and Ni3 is less sure than the known error says. In our repeats of gradients over 0.3 × 10²¹ V/m² that passed our other checks, our DFT code's and VASP's sizes differed by over a quarter at 17 of 48 sites of Ni and 12 of 44 of Ir, against 4% of all others.", "At Ni2 and Ni3, a coarser mesh of k-points may change the gradient by up to a quarter, or by 0.04 × 10²¹ V/m² where it is small.", "The remaining notes are on the crystal's structure and ground state.", "The magnetic order is undecided, since the lowest states are too close to rank with confidence. DFT often gives a metal weak moments that the real one lacks, so this one's may not be real."]}, "run_times": {"this_property": ["Our DFT code, r²SCAN single point with electric field gradients, 2 runs (29 atoms, spin-polarised): 60 s (6×6×6 k-mesh) and 85 s (7×7×7 k-mesh) on 16 vCPUs (AMD EPYC).", "Our DFT code, r²SCAN single point (29 atoms, 7×7×7 k-mesh, spin-polarised): 75 s on 16 vCPUs (AMD EPYC).", "Together these used 59 vCPU-minutes."]}}